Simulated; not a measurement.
{"formula": "Pa2NpO6", "space_group": "P-3m1", "property": "Bader charges", "method": {"name": "r²SCAN+U (U = 1 eV on Np), with Bader's analysis of the density", "program": "our DFT code", "known_error": "In our tests on over 100 crystals, our DFT code's and VASP's mean charges of an element differed by 0.01 e in the median, and by about 0.3 e at most, in perchlorates, where our DFT code's match a calculation with all the electrons."}, "notes": ["A Bader charge is not an oxidation state: in a salt it's usually smaller, and in an alloy it also counts how the atoms share the space.", "Our own script averages the atoms' charges, and gives any maximum of the density on a bond between two like atoms of a non-metal or metalloid to those atoms.", "Electrons between the atoms, as in an electride, count as an atom's unless the density has a maximum there.", "The values leave out spin–orbit coupling.", "The remaining notes are on the crystal's structure and ground state.", "Few compounds of Pa have been made, so a missing competing phase is likelier than usual.", "A partly filled 5f shell has several states in r²SCAN, and a calculation can end in one that is up to 0.1 eV per atom above the lowest, with another gap and another ranking of the magnetic orders.", "The ground state's moments on protactinium and neptunium are the spins alone, without the orbital moments that spin–orbit coupling brings. The real moments on protactinium and neptunium, and their order, may be quite different, or they may vanish.", "r²SCAN+U can choose the wrong magnetic order, or give one to a crystal that really has none."], "caution": "The crystal's structure or ground state is in some doubt; see the notes after the results.", "structure": {"cell": {"a": 3.9, "c": 9.43}, "sites": [["Pa", "2d", "1/3", "2/3", 0.3328], ["Np", "1a", 0, 0, 0], ["O", "2c", 0, 0, 0.2667], ["O", "2d", "1/3", "2/3", 0.1004], ["O", "2d", "1/3", "2/3", 0.5811]], "relaxed_in": "r²SCAN+U (U = 1 eV on Np)", "starting_structure": "a calculated one from the Alexandria database"}, "values": {"mean_charges_e": {"Pa": 2.83, "Np": 2.22, "O": -1.31}, "mean_basin_volumes_Å3": {"Pa": 15.7, "Np": 17.6, "O": 12.5}}, "ground_state": {"method": "r²SCAN+U", "program": "our DFT code", "energy_above_hull_meV_per_atom": 0, "magnetic_order": "ferromagnetic"}, "notes_on_the_results": {"notes": ["The remaining notes are on the crystal's structure and ground state.", "A distortion to a lower symmetry strains the crystal by up to 0.5%, which is averaged out in the structure that is given.", "r²SCAN puts the filled 5f levels of protactinium too high and the empty ones too low, which can close a gap, and then makes its magnetic order unreliable. Such salts are usually insulators, so the real crystal may well have a gap.", "Spin–orbit coupling takes the ground state's density of states at the Fermi level from 0.31 to 0.45 per eV per atom."]}, "run_times": {"this_property": ["Our DFT code, r²SCAN+U single point with Bader charges (9 atoms, 720 k-points, spin-polarised): 36 s on 16 vCPUs (AMD EPYC)."]}}